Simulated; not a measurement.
{"formula": "Zr3Mn8Al", "space_group": "Cm", "property": "relaxed structure and formation energy", "method": {"name": "r²SCAN", "program": "dft", "known_error": "On magnetic metals in our tests, it missed measured formation enthalpies by 0.08 eV per atom and volumes by 2% on average. Its competing phases and elements may have used any of our builds. Put on one zero, their energies agreed within 0.13 meV per atom in nine of ten, but about one magnetic run in fifty ended in another state."}, "notes": ["A learned potential took the relaxation's first steps, and DFT finished it. No distortion of lower symmetry was looked for, except any that an order of spins or orbitals brings, so the crystal may be unstable against one.", "The hull is built from a list of measured and predicted phases of these elements, in the same method. Most of those were relaxed by a learned potential and then loosely by DFT, which in a few left the potential's cell as it was.", "In our tests the cohesive energies of 22 transition metals missed by 0.4 eV per atom on average, and a compound carries its elements' errors in proportion.", "The states at the Fermi level are averaged over about 0.1 eV.", "A label such as Zr1 counts that element's sites, in the structure's order.", "The formation energy is relative to ω-Zr (lower in r²SCAN than its usual form), antiferromagnetic δ-Mn (lower in r²SCAN than its usual form) and fcc Al.", "A non-collinear magnetic order, of which none was calculated, may be lower.", "r²SCAN can give a metal moments that are too large, or that the real one lacks, and can choose the wrong order.", "r²SCAN's large moments on Mn made several metals' volumes over 5% too large in our tests."], "caution": "Some of these results are doubtful; see the notes after them.", "structure": {"cell": {"a": 8.71, "b": 5.254, "c": 8.814, "beta": 108.04}, "sites": [["Zr", "2a", 0, 0, 0], ["Zr", "2a", 0.1223, 0, 0.3751], ["Zr", "2a", 0.5002, 0, 0.5078], ["Mn", "2a", 0.0406, 0, 0.687], ["Mn", "2a", 0.3136, 0, 0.9337], ["Mn", "2a", 0.5468, 0, 0.1841], ["Mn", "2a", 0.8056, 0, 0.4355], ["Mn", "4b", 0.2943, 0.2506, 0.6946], ["Mn", "4b", 0.2982, 0.2511, 0.1865], ["Al", "2a", 0.631, 0, 0.8872]], "relaxed_in": "r²SCAN", "before_relaxation": {"source": "a calculated one from the Alexandria database", "space_group": "R3m", "cell": {"a": 4.916, "c": 23.935}, "sites": [["Zr", "3a", 0, 0, 0], ["Zr", "3a", 0, 0, 0.1269], ["Zr", "3a", 0, 0, 0.5049], ["Mn", "3a", 0, 0, 0.3148], ["Mn", "3a", 0, 0, 0.8148], ["Mn", "9b", 0.1664, 0.8336, 0.8999], ["Mn", "9b", 0.1687, 0.8313, 0.396], ["Al", "3a", 0, 0, 0.6277]]}}, "values": {"formation_energy_eV_per_atom": -0.131, "energy_above_hull_meV_per_atom": 63, "cohesive_energy_eV_per_atom": 4.01, "band_gap_eV": 0.0, "states_at_fermi_level_per_eV_per_atom": 0.69, "unenhanced_sommerfeld_coefficient_mJ_per_K2_per_mol_of_atoms": 1.62, "density_g_per_cm3": 6.41, "volume_Å3_per_atom": 15.98, "magnetic_order": "ferrimagnetic", "kind_of_order_is_decided_in_this_method": false, "net_moment_μB_per_formula_unit": 0.12, "dimensions_of_bonding": 3, "is_polar": true, "nearest_neighbours_Å": {"Mn–Mn": 2.45, "Mn–Al": 2.85, "Zr–Mn": 2.89}, "neighbours": {"Zr1": "12 Mn at 2.89 to 3.05 Å, 3 Al (1 at 3.06 and 2 at 3.15 Å) and 1 Zr at 3.14 Å", "Zr2": "12 Mn at 2.90 to 3.09 Å and 4 Zr (1 at 3.13, 1 at 3.14 and 2 at 3.19 Å)", "Zr3": "12 Mn at 2.89 to 3.13 Å, 3 Zr (1 at 3.13 and 2 at 3.19 Å) and 1 Al at 3.18 Å", "Mn1 and Mn5": "6 Mn at 2.45 to 2.68 Å, 4 Zr at 2.89 to 3.08 Å and 2 Al at 2.85 to 3.18 Å [icosahedron]", "Mn2": "6 Mn at 2.45 to 2.68 Å, 3 Al (1 at 2.92 and 2 at 3.03 Å) and 3 Zr (1 at 2.97 and 2 at 3.05 Å) [icosahedron]", "Mn3": "6 Mn at 2.49 to 2.63 Å, 1 Al at 2.93 Å and 5 Zr (1 at 3.00, 2 at 3.05 and 2 at 3.08 Å) [icosahedron]", "Mn4": "6 Mn at 2.51 to 2.66 Å and 6 Zr at 2.92 to 3.08 Å [icosahedron]", "Mn6": "6 Mn at 2.54 to 2.64 Å, 1 Al at 2.90 Å and 5 Zr at 2.90 to 3.13 Å [icosahedron]", "Al": "12 Mn at 2.85 to 3.18 Å and 4 Zr (1 at 3.06, 2 at 3.15 and 1 at 3.18 Å)"}, "lowest_mixture_of_other_formulas": [{"formula": "ZrMn2", "space_group": "P6_3/mmc", "share_of_atoms": 0.5, "formation_energy_eV_per_atom": -0.171, "structure_is_from": "the Materials Project"}, {"formula": "ZrMnAl", "space_group": "Cmcm", "share_of_atoms": 0.25, "formation_energy_eV_per_atom": -0.431, "structure_is_from": "our own calculations"}, {"formula": "Mn", "share_of_atoms": 0.25}], "energy_above_that_mixture_meV_per_atom": 63}, "notes_on_the_results": {"notes": ["The crystal's relaxation began in space group R3m with 12 atoms in the primitive cell, and didn't keep that symmetry.", "Another structure of this formula, one from the Materials Project in space group P3m1, lies 25 meV per atom below the crystal. That structure has a formation energy of −0.156 eV per atom and 15.8 Å³ per atom, and is listed with 12 atoms in its primitive cell. On its own mesh of k-points, that structure's gap is zero in r²SCAN.", "The magnetic order is undecided, since the lowest states are too close to rank with confidence.", "Against the structure on which the magnetic orders were first compared, the lowest one's relaxation strains the crystal by up to 4.3% and shifts atoms by up to 0.13 Å."]}, "run_times": {"relaxation_and_ground_state": ["The learned potential PET-OMat, first guess at the structure, which DFT may not use (12 atoms): 7 s on 4 vCPUs (AMD EPYC).", "r²SCAN single point (12 atoms, 64 k-points, spin-polarised): 90 s on 4 vCPUs (Intel Xeon).", "r²SCAN relaxation, with its SCF unconverged (12 atoms, 256 k-points, spin-polarised, 4 steps): 5.5 min on 16 vCPUs (Intel Xeon).", "r²SCAN relaxation (12 atoms, 256 k-points, spin-polarised, 13 steps): 19 min on 16 vCPUs (Intel Xeon).", "r²SCAN relaxation, 13 runs (spin-polarised): from 19 s (12 atoms, 192 k-points, 3 steps) to 2.0 min (12 atoms, 196 k-points, 7 steps) on 16 vCPUs, summing to 17 min.", "r²SCAN single point, 10 runs (12 atoms, spin-polarised, light settings): from 34 s to 53 s (both of those: 196 k-points) on 4 vCPUs (Intel Xeon), summing to 6.9 min.", "r²SCAN single point, 50 runs (spin-polarised): from 17 s (12 atoms, 196 k-points, light settings) to 96 s (12 atoms, 500 k-points) on 16 vCPUs (Intel Xeon), summing to 26 min.", "r²SCAN single point with band energies (12 atoms, 500 k-points, bands at 356 k-points, spin-polarised): 2.1 min on 16 vCPUs (Intel Xeon).", "Together these used 19 vCPU-hours."]}}